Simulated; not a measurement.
{"formula": "Na3Tl3CaCl8", "space_group": "R-3m", "property": "refractive index and optical absorption", "method": {"name": "r²SCAN+rVV10 by independent particles, moved to HSE06's gap, without excitons, local fields, phonons or spin–orbit coupling", "program": "dft", "known_error": "In our tests on 54 crystals with direct gaps over 1.2 eV, it missed the refractive index measured below the gap by 3% on average, while Abbe numbers were about a quarter too high, and absorption near the edge was often only half the measured."}, "notes": ["If p, d or f levels of Tl form a band edge, spin–orbit coupling mixes them, which can brighten a weak or forbidden transition, though not one that parity forbids, and can shrink the spread between polarisations.", "The onsets share the error of HSE06's gap. In our tests on 150 semiconductors to which it gave 1 to 4 eV, HSE06 missed the measured gap by 0.3 eV on average, and was up to about 1 eV too narrow in ionic ones.", "In our tests on five halides of Tl or Pb, HSE06's gap with the coupling was 0.4 to 1.0 eV narrower than the measured one.", "Coordinates of k are in the reciprocal axes of the conventional cell.", "The remaining notes are on the crystal's structure and ground state.", "Without spin–orbit coupling, the gap in r²SCAN+rVV10 of a halide of Tl or Pb is typically about 10% too narrow.", "With spin–orbit coupling a gap in r²SCAN+rVV10 is usually too narrow, so it needn't be nearer the real one than the gap without."], "caution": "Some of these results are doubtful; see the notes after them.", "values": {"refractive_index_at_long_wavelengths": 1.81, "electronic_permittivity": 3.27, "refractive_index_at_589_nm": 1.85, "refractive_index_at_589_nm_by_polarisation": {"across c": 1.83, "along c": 1.89}, "birefringence_at_long_wavelengths": 0.056, "birefringence_at_589_nm": 0.061, "abbe_number": 26, "onset_of_direct_absorption_at_1_per_μm_eV": 4.69, "onset_above_band_gap_eV": 0.86, "onset_of_direct_absorption_at_10_per_μm_eV": 4.84, "direct_absorption_at_589_nm_per_μm": 0, "efficiency_of_an_ideal_solar_cell_0.5_μm_thick_by_direct_absorption_percent": 0.0}, "structure": {"cell": {"a": 8.09, "c": 22.17}, "sites": [["Na", "9d", 0.5, 0, 0.5], ["Tl", "9e", 0.5, 0, 0], ["Ca", "3b", 0, 0, 0.5], ["Cl", "6c", 0, 0, 0.2361], ["Cl", "18h", 0.1622, 0.8378, 0.5684]], "relaxed_in": "r²SCAN+rVV10", "starting_structure": "a calculated one from the Alexandria database"}, "ground_state": {"method": "r²SCAN+rVV10", "program": "dft", "energy_above_hull_meV_per_atom": 36, "magnetic_order": "none"}, "notes_on_the_results": {"notes": ["Every transition is moved up by 0.58 eV, which makes the least direct gap 4.29 eV, as in HSE06. The band gap in HSE06 is 3.83 eV, and without phonons nothing is absorbed between the two.", "The transition across r²SCAN+rVV10's least direct gap, at the zone-boundary point k = (0, 0, 1.5), is forbidden or nearly so: its Kane energy 2|p|²/m is under 0.01 eV. The first transition at that point whose mean Kane energy is 1 eV or more lies 0.75 eV higher.", "Direct absorption that is under 1 per μm, but can still matter in a thick piece, begins at the least direct gap of 4.29 eV.", "Some polarisation reaches 1 per μm at 4.69 eV, and at 4.97 eV all of them do, a spread of 0.28 eV. By axis, it is first reached at 4.69 eV across c and 4.97 eV along c.", "Up to 11 eV, the mean ε₂, smoothed by 0.1 eV, has peaks of 5.2 at 7.4 eV, 4.5 at 8.3 eV and 3.2 at 10.8 eV.", "Spin–orbit coupling, which is left out, narrows the least direct gap by 0.19 eV, and may move the onsets by as much."]}, "run_times": {"this_property": ["HSE06 single point with band energies (15 atoms, 16 k-points, bands at 2 k-points): 22 s on 16 vCPUs (Intel Xeon).", "r²SCAN+rVV10 single point with independent-particle optics (15 atoms, 50 k-points, 146 bands, k·p interpolation between the k-points): 32 s on 4 vCPUs (AMD EPYC).", "r²SCAN+rVV10 single point with independent-particle optics (15 atoms, 50 k-points, 1 k-point for the optics, 42 empty bands): 44 s on 4 vCPUs (Intel Xeon).", "Together these used 11 vCPU-minutes."]}}